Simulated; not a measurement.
{"formula": "BaAg2SiTe3Se", "space_group": "P1", "property": "relaxed structure and formation energy", "method": {"name": "r²SCAN+rVV10", "program": "dft", "known_error": "On compounds with a large volume per atom in our tests, it missed measured formation enthalpies by 0.06 eV per atom and volumes by 1.7% on average. Its competing phases and elements may have used one too. Put on one zero, their energies agreed within 0.13 meV per atom in nine of ten, but about one magnetic run in fifty ended in another state."}, "notes": ["A learned potential took the relaxation's first steps, and DFT finished it. No distortion of lower symmetry was looked for, except any that an order of spins or orbitals brings, so the crystal may be unstable against one.", "The values with spin–orbit coupling rest on a further run, with no atom moved. All the others leave it out.", "The hull is built from a list of measured and predicted phases of these elements, in the same method. Most of those were relaxed by a learned potential and then loosely by DFT, which in a few left the potential's cell as it was.", "In our tests the cohesive energies of 22 transition metals missed by 0.4 eV per atom on average, and a compound carries its elements' errors in proportion.", "A label such as Ag1 counts that element's sites, in the structure's order.", "Our list of phases has no other structure of this formula, so none was compared.", "Its two gaps alone don't show whether spin–orbit coupling has inverted the bands.", "r²SCAN+rVV10 puts Cu's and Ag's filled d levels too high, so such a compound's gap is typically 0.6 to 1.1 eV too narrow, and can close."], "caution": "Some of these results are doubtful; see the notes after them.", "structure": {"cell": {"a": 6.683, "b": 6.828, "c": 6.852, "alpha": 112.75, "beta": 113.96, "gamma": 100.95}, "sites": [["Ag", "1a", 0, 0, 0], ["Ag", "1a", 0.3298, 0.3334, 0.959], ["Ba", "1a", 0.1504, 0.6768, 0.4561], ["Si", "1a", 0.6837, 0.1622, 0.4627], ["Te", "1a", 0.3242, 0.8071, 0.0724], ["Te", "1a", 0.6249, 0.5151, 0.4632], ["Te", "1a", 0.6971, 0.1958, 0.8477], ["Se", "1a", 0.0277, 0.1531, 0.4764]], "relaxed_in": "r²SCAN+rVV10", "before_relaxation": {"source": "a calculated one from the Open Quantum Materials Database", "space_group": "P1", "cell": {"a": 6.818, "b": 6.863, "c": 6.931, "alpha": 112.45, "beta": 114.77, "gamma": 100.82}, "sites": [["Ag", "1a", 0, 0, 0], ["Ag", "1a", 0.3533, 0.3606, 0.9787], ["Ba", "1a", 0.1794, 0.6917, 0.4935], ["Si", "1a", 0.7042, 0.1838, 0.4944], ["Te", "1a", 0.3374, 0.8293, 0.1086], ["Te", "1a", 0.6494, 0.5356, 0.4842], ["Te", "1a", 0.7176, 0.2223, 0.8793], ["Se", "1a", 0.0382, 0.1622, 0.4975]]}}, "values": {"formation_energy_eV_per_atom": -0.681, "energy_above_hull_meV_per_atom": 35, "cohesive_energy_eV_per_atom": 3.63, "band_gap_eV": 0.15, "gap_is_direct": true, "least_direct_gap_eV": 0.15, "density_g_per_cm3": 5.83, "volume_Å3_per_atom": 30.02, "magnetic_order": "none", "formation_energy_with_spin_orbit_eV_per_atom": -0.675, "band_gap_with_spin_orbit_eV": 0.19, "least_direct_gap_with_spin_orbit_eV": 0.19, "dimensions_of_bonding": 3, "is_polar": true, "nearest_neighbours_Å": {"Si–Se": 2.28, "Si–Te": 2.51, "Ag–Se": 2.65, "Ag–Te": 2.71, "Ba–Se": 3.47}, "neighbours": {"Ag1": "3 Te (1 at 2.71, 1 at 2.72 and 1 at 3.27 Å), 1 Se at 2.93 Å and 1 Ag at 3.03 Å [AgTe₃Se, with angles of 88 to 167°; 1 more Te at 3.86 Å]", "Ag2": "1 Se at 2.65 Å, 3 Te (1 at 2.75, 1 at 3.03 and 1 at 3.05 Å) and 1 Ag at 3.03 Å [AgSeTe₃, with angles of 89 to 177°]", "Ba": "2 Se at 3.47 and 3.58 Å and 6 Te at 3.50 to 3.60 Å [BaSe₂Te₆ triangular dodecahedron]", "Si": "1 Se at 2.28 Å and 3 Te (1 at 2.51 and 2 at 2.52 Å) [SiSeTe₃ tetrahedron, angles 104 to 112°]", "Te1": "1 Si at 2.52 Å, 2 Ag at 2.72 and 3.03 Å and 2 Ba at 3.56 and 3.60 Å", "Te2 and Te3": "1 Si at 2.51 to 2.52 Å, 2 Ag (1 at 2.71 to 2.75 and 1 at 3.05 to 3.27 Å) and 2 Ba at 3.50 to 3.59 Å", "Se": "1 Si at 2.28 Å, 2 Ag at 2.65 and 2.93 Å and 2 Ba at 3.47 and 3.58 Å"}, "shortest_distances_of_other_pairs_Å": {"Ag–Si": 3.83}, "lowest_mixture_of_other_formulas": [{"formula": "Ag8SiTe6", "space_group": "Pmn2_1", "share_of_atoms": 0.469, "formation_energy_eV_per_atom": -0.085, "structure_is_from": "Alexandria"}, {"formula": "Ba2SiTe2Se2", "space_group": "P2_1/m", "share_of_atoms": 0.438, "formation_energy_eV_per_atom": -1.529, "structure_is_from": "OQMD"}, {"formula": "SiTe2", "space_group": "P2_1/c", "share_of_atoms": 0.094, "formation_energy_eV_per_atom": -0.082, "structure_is_by_analogy": true}], "energy_above_that_mixture_meV_per_atom": 35}, "notes_on_the_results": {"notes": ["With a gap as narrow as this crystal's, r²SCAN+rVV10 can put the wrong valley lowest, as it does in Ge.", "Through its 3 Te and 1 Se, each Ag shares edges with 4 Ba, and corners with 4 Ag (Ag–Se/Te–Ag 136 to 144°) and 4 Si. Through its 6 Te and 2 Se, Ba shares edges with 8 Ag and 2 Si, and corners with 8 Ba and 4 Si. Through its 3 Te and 1 Se, Si shares edges with 2 Ba, and corners with 8 Ag and 4 Ba.", "The formation energy is relative to fcc Ag, bcc Ba, diamond Si, trigonal Te and trigonal Se.", "No moments survive from a start with parallel spins.", "The band gap is direct, at the zone-boundary point k = (0.5, 0.5, −0.5). Here k is in the reciprocal axes of the conventional cell."]}, "run_times": {"relaxation_and_ground_state": ["The learned potential PET-MAD, first guess at the structure, which DFT may not use (8 atoms): 16 s on 4 vCPUs (AMD EPYC).", "r²SCAN+rVV10 single point, 2 runs (8 atoms): 17 s (4×4×4 k-mesh) and 26 s (48 k-points, spin-polarised) on 4 vCPUs (AMD EPYC).", "r²SCAN+rVV10 single point, 2 runs (8 atoms): 12 s (180 k-points) and 13 s (6×6×6 k-mesh) on 16 vCPUs (AMD EPYC).", "r²SCAN+rVV10 relaxation (8 atoms, 96 k-points, 10 steps): 35 s on 16 vCPUs (AMD EPYC).", "r²SCAN+rVV10 single point with band energies, 2 runs (8 atoms, 100 k-points): 9 s (bands at 7 k-points) and 23 s (bands at 260 k-points) on 16 vCPUs (AMD EPYC).", "r²SCAN+rVV10+SOC single point with band energies, 2 runs (8 atoms, 4×4×4 k-mesh): 25 s (bands at 13 k-points) and 34 s (with a search for the band edges over many further k-points) on 16 vCPUs (AMD EPYC).", "Together these used 44 vCPU-minutes."]}}